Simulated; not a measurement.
{"series": "Core levels after adsorption of H2S and the thiols, RSH, on bare monoclinic HfO₂(-111)", "what_changes": "the group R", "about": "These values are gathered from the members' own records, and the series may have further members that aren't given here. A pair of members is compared in the methods that have both. The methods disagree on it if two put it in opposite orders, each by more than any stated margin, and it's otherwise too close to tell if one is within that margin. Signs are counted likewise. A percentage is null where the mean size is within the margin. Agreement between methods doesn't show that they're right.", "quantities": [{"quantity": "S 2p3/2 binding energy from the clean face's vacuum level, in eV", "methods_and_checks": ["Plane-wave PAW DFT in VASP 6.6.1, as the difference of total energies with and without a core hole, corrected on a surface for the hole's periodic images. Each functional takes the same structure, which r²SCAN+rVV10 in our DFT code relaxed, mostly from a learned potential's proposal. Each element's binding energies are tied to one measured line, so the functionals' agreement on their size shows little, and it's their changes between members that test them. The runs have a frozen core, and on our test molecules r²SCAN's 2p shifts of Al, Si, P and S were on average 6 to 7% larger than all-electron PySCF's, by up to 0.6 eV, and some metals' were off by as large a share or more. A small shift whose initial- and final-state parts nearly cancel can be off by a larger one. A member with unlike atoms of an element gives the sort that its note names. Unless the quantity names an element, that atom can be of another element from one member to the next, as the one that binds comes first. Outside metals each face has its own zero, its vacuum level, so a change of binding energy between faces includes that of their potentials, and spectra wouldn't show it as it stands. Members can differ in their site and coverage, and their own records have the known errors."], "members": [{"member": "H2S", "note": "2p3/2 of S in H2S, bonded to 2 H, and to Hf of the surface; its sort is unchecked against measurements", "r²SCAN": 168.83, "HSE06": 168.9, "PBEsol": 168.78}, {"member": "MeSH", "note": "2p3/2 of S in MeSH, bonded to H and C, and to Hf of the surface; its sort is unchecked against measurements", "r²SCAN": 168.66, "HSE06": 168.73, "PBEsol": 168.66}, {"member": "EtSH", "note": "2p3/2 of S in EtSH, bonded to H and C, and to Hf of the surface; its sort is unchecked against measurements", "r²SCAN": 168.39, "HSE06": 168.45, "PBEsol": 168.39}, {"member": "BuSH", "note": "2p3/2 of S in BuSH, bonded to H and C, and to Hf of the surface; its sort is unchecked against measurements", "r²SCAN": 168.41, "HSE06": 168.47, "PBEsol": 168.41}], "agreement": {"margin": 0.1, "all methods": {"on_each_member's_sign": {"agree": 4, "disagree": 0}, "on_each_pair's_order": {"agree": 5, "disagree": 0, "too_close_to_tell": 1}}, "HSE06 against r²SCAN": {"on_each_member's_sign": {"agree": 4, "disagree": 0}, "on_each_pair's_order": {"agree": 5, "disagree": 0, "too_close_to_tell": 1}, "mean_difference": 0.065, "mean_absolute_difference_as_percent_of_the_mean_size": 0.0, "mean_absolute_difference_in_changes_between_members_as_percent_of_their_mean_size": 2.5}, "PBEsol against r²SCAN": {"on_each_member's_sign": {"agree": 4, "disagree": 0}, "on_each_pair's_order": {"agree": 5, "disagree": 0, "too_close_to_tell": 1}, "mean_difference": -0.0125, "mean_absolute_difference_as_percent_of_the_mean_size": 0.0, "mean_absolute_difference_in_changes_between_members_as_percent_of_their_mean_size": 9.6}}}, {"quantity": "shift of the named atom's line from the free molecule's, in eV", "methods_and_checks": ["Plane-wave PAW DFT in VASP 6.6.1, as the difference of total energies with and without a core hole, corrected on a surface for the hole's periodic images. Each functional takes the same structure, which r²SCAN+rVV10 in our DFT code relaxed, mostly from a learned potential's proposal. Each element's binding energies are tied to one measured line, so the functionals' agreement on their size shows little, and it's their changes between members that test them. The runs have a frozen core, and on our test molecules r²SCAN's 2p shifts of Al, Si, P and S were on average 6 to 7% larger than all-electron PySCF's, by up to 0.6 eV, and some metals' were off by as large a share or more. A small shift whose initial- and final-state parts nearly cancel can be off by a larger one. A member with unlike atoms of an element gives the sort that its note names. Unless the quantity names an element, that atom can be of another element from one member to the next, as the one that binds comes first. Outside metals each face has its own zero, its vacuum level, so a change of binding energy between faces includes that of their potentials, and spectra wouldn't show it as it stands. Members can differ in their site and coverage, and their own records have the known errors."], "members": [{"member": "H2S", "note": "2p3/2 of S in H2S, bonded to 2 H, and to Hf of the surface; counted from free H2S's S bonded to 2 H; its sort is unchecked against measurements", "r²SCAN": -1.37, "HSE06": -1.3, "PBEsol": -1.42}, {"member": "MeSH", "note": "2p3/2 of S in MeSH, bonded to H and C, and to Hf of the surface; counted from free MeSH's S bonded to H and C; its sort is unchecked against measurements", "r²SCAN": -0.79, "HSE06": -0.75, "PBEsol": -0.85}, {"member": "EtSH", "note": "2p3/2 of S in EtSH, bonded to H and C, and to Hf of the surface; counted from free EtSH's S bonded to H and C; its sort is unchecked against measurements", "r²SCAN": -0.78, "HSE06": -0.74, "PBEsol": -0.82}, {"member": "BuSH", "note": "2p3/2 of S in BuSH, bonded to H and C, and to Hf of the surface; counted from free BuSH's S bonded to H and C; its sort is unchecked against measurements", "r²SCAN": -0.63, "HSE06": -0.59, "PBEsol": -0.67}], "agreement": {"margin": 0.1, "all methods": {"on_each_member's_sign": {"agree": 4, "disagree": 0}, "on_each_pair's_order": {"agree": 5, "disagree": 0, "too_close_to_tell": 1}}, "HSE06 against r²SCAN": {"on_each_member's_sign": {"agree": 4, "disagree": 0}, "on_each_pair's_order": {"agree": 5, "disagree": 0, "too_close_to_tell": 1}, "mean_difference": 0.0475, "mean_absolute_difference_as_percent_of_the_mean_size": 5.3, "mean_absolute_difference_in_changes_between_members_as_percent_of_their_mean_size": 4.0}, "PBEsol against r²SCAN": {"on_each_member's_sign": {"agree": 4, "disagree": 0}, "on_each_pair's_order": {"agree": 5, "disagree": 0, "too_close_to_tell": 1}, "mean_difference": -0.0475, "mean_absolute_difference_as_percent_of_the_mean_size": 5.3, "mean_absolute_difference_in_changes_between_members_as_percent_of_their_mean_size": 3.1}}}, {"quantity": "shift from the substrate's own line, of a surface atom that the species has changed, in eV", "methods_and_checks": ["Plane-wave PAW DFT in VASP 6.6.1, as the difference of total energies with and without a core hole, corrected on a surface for the hole's periodic images. Each functional takes the same structure, which r²SCAN+rVV10 in our DFT code relaxed, mostly from a learned potential's proposal. Each element's binding energies are tied to one measured line, so the functionals' agreement on their size shows little, and it's their changes between members that test them. The runs have a frozen core, and on our test molecules r²SCAN's 2p shifts of Al, Si, P and S were on average 6 to 7% larger than all-electron PySCF's, by up to 0.6 eV, and some metals' were off by as large a share or more. A small shift whose initial- and final-state parts nearly cancel can be off by a larger one. A member with unlike atoms of an element gives the sort that its note names. Unless the quantity names an element, that atom can be of another element from one member to the next, as the one that binds comes first. Outside metals each face has its own zero, its vacuum level, so a change of binding energy between faces includes that of their potentials, and spectra wouldn't show it as it stands. Members can differ in their site and coverage, and their own records have the known errors."], "members": [{"member": "H2S", "note": "4f7/2 of surface Hf bonded to 6 O, and to S of the species; its sort is unchecked against measurements", "r²SCAN": 0.23, "HSE06": 0.25, "PBEsol": 0.21}, {"member": "MeSH", "note": "4f7/2 of surface Hf bonded to 6 O, and to S of the species; its sort is unchecked against measurements", "r²SCAN": 0.15, "HSE06": 0.18, "PBEsol": 0.14}, {"member": "EtSH", "note": "4f7/2 of surface Hf bonded to 6 O, and to S of the species; its sort is unchecked against measurements", "r²SCAN": 0.15, "HSE06": 0.18, "PBEsol": 0.14}, {"member": "BuSH", "note": "4f7/2 of surface Hf bonded to 6 O, and to S of the species; its sort is unchecked against measurements", "r²SCAN": 0.15, "HSE06": 0.18, "PBEsol": 0.13}], "agreement": {"margin": 0.1, "all methods": {"on_each_member's_sign": {"agree": 4, "disagree": 0}, "on_each_pair's_order": {"agree": 0, "disagree": 0, "too_close_to_tell": 6}}, "HSE06 against r²SCAN": {"on_each_member's_sign": {"agree": 4, "disagree": 0}, "on_each_pair's_order": {"agree": 0, "disagree": 0, "too_close_to_tell": 6}, "mean_difference": 0.0275, "mean_absolute_difference_as_percent_of_the_mean_size": 16.2, "mean_absolute_difference_in_changes_between_members_as_percent_of_their_mean_size": null}, "PBEsol against r²SCAN": {"on_each_member's_sign": {"agree": 4, "disagree": 0}, "on_each_pair's_order": {"agree": 0, "disagree": 0, "too_close_to_tell": 6}, "mean_difference": -0.015, "mean_absolute_difference_as_percent_of_the_mean_size": 8.8, "mean_absolute_difference_in_changes_between_members_as_percent_of_their_mean_size": null}}}, {"quantity": "C 1s binding energy from the clean face's vacuum level, in eV", "methods_and_checks": ["Plane-wave PAW DFT in VASP 6.6.1, as the difference of total energies with and without a core hole, corrected on a surface for the hole's periodic images. Each functional takes the same structure, which r²SCAN+rVV10 in our DFT code relaxed, mostly from a learned potential's proposal. Each element's binding energies are tied to one measured line, so the functionals' agreement on their size shows little, and it's their changes between members that test them. The runs have a frozen core, and on our test molecules r²SCAN's 2p shifts of Al, Si, P and S were on average 6 to 7% larger than all-electron PySCF's, by up to 0.6 eV, and some metals' were off by as large a share or more. A small shift whose initial- and final-state parts nearly cancel can be off by a larger one. A member with unlike atoms of an element gives the sort that its note names. Unless the quantity names an element, that atom can be of another element from one member to the next, as the one that binds comes first. Outside metals each face has its own zero, its vacuum level, so a change of binding energy between faces includes that of their potentials, and spectra wouldn't show it as it stands. Members can differ in their site and coverage, and their own records have the known errors."], "members": [{"member": "MeSH", "note": "1s of C in MeSH, bonded to 3 H and S; its sort is unchecked against measurements", "r²SCAN": 290.96, "HSE06": 291.0, "PBEsol": 290.87}, {"member": "EtSH", "note": "1s of C in EtSH, bonded to 2 H, C and S; its sort is unchecked against measurements", "r²SCAN": 290.94, "HSE06": 290.99, "PBEsol": 290.9}, {"member": "BuSH", "note": "1s of C in BuSH, bonded to 2 H, C and S; its sort is unchecked against measurements", "r²SCAN": 290.78, "HSE06": 290.84, "PBEsol": 290.74}], "agreement": {"margin": 0.1, "all methods": {"on_each_member's_sign": {"agree": 3, "disagree": 0}, "on_each_pair's_order": {"agree": 2, "disagree": 0, "too_close_to_tell": 1}}, "HSE06 against r²SCAN": {"on_each_member's_sign": {"agree": 3, "disagree": 0}, "on_each_pair's_order": {"agree": 2, "disagree": 0, "too_close_to_tell": 1}, "mean_difference": 0.05, "mean_absolute_difference_as_percent_of_the_mean_size": 0.0, "mean_absolute_difference_in_changes_between_members_as_percent_of_their_mean_size": 11.1}, "PBEsol against r²SCAN": {"on_each_member's_sign": {"agree": 3, "disagree": 0}, "on_each_pair's_order": {"agree": 2, "disagree": 0, "too_close_to_tell": 1}, "mean_difference": -0.0567, "mean_absolute_difference_as_percent_of_the_mean_size": 0.0, "mean_absolute_difference_in_changes_between_members_as_percent_of_their_mean_size": 27.8}}}]}